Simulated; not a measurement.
{"formula": "Ti2MnCoIr2Al2", "space_group": "P-4m2", "property": "magnetic moments under pressure", "method": {"name": "r²SCAN, from cells of slightly less and more volume with the shape and atoms relaxed, at 0 K", "program": "dft", "known_error": "In our tests of r²SCAN on three strongly magnetic metals, the net moment's fall with pressure was within 12% of the measured one in two of them, but three times too small in YFe₂, and in 29 crystals whose d ln m/d ln V was 1 or more, another meta-GGA found no magnetic order in half, and typically differed by a factor of two in the rest."}, "notes": ["The values leave out spin–orbit coupling.", "The remaining notes are on the crystal's structure and ground state.", "r²SCAN can give a metal moments that are too large, or that the real one lacks, and can choose the wrong order."], "values": {"log_moment_slope_with_log_volume": 1.09, "hydrostatic_bulk_modulus_GPa": 176}, "structure": {"cell": {"a": 4.26, "c": 6.132}, "sites": [["Ti", "2g", 0, 0.5, 0.2571], ["Mn", "1a", 0, 0, 0], ["Co", "1c", 0.5, 0.5, 0.5], ["Ir", "1b", 0.5, 0.5, 0], ["Ir", "1d", 0, 0, 0.5], ["Al", "2g", 0, 0.5, 0.7417]], "relaxed_in": "r²SCAN", "starting_structure": "a calculated one from the Open Quantum Materials Database"}, "ground_state": {"method": "r²SCAN", "program": "dft", "energy_above_hull_meV_per_atom": 0, "magnetic_order": "ferrimagnetic"}, "notes_on_the_results": {"notes": ["With 2% less and more volume (steps of 0.02 in ln V), and the shape and atoms relaxed, in the same magnetic order, the pressure changes by +3.60 and −3.44 GPa, which is a bulk modulus of 176 GPa. Each 1% of volume changes a by 0.29% and c by 0.41%.", "The integral of the spin density's size, which is 0.79 μB per atom, changes by −2.38% when squeezed and by +1.99% when stretched, so d ln m/d ln V is 1.09. The net moment changes by −0.112 and +0.062 μB per formula unit."]}, "run_times": {"this_property": ["r²SCAN relaxation in a fixed cell, 5 runs (8 atoms, 768 k-points, spin-polarised): from 16 s (1 step) to 30 s (3 steps) on 16 vCPUs (AMD EPYC), summing to 1.9 min."]}}